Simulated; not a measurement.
{"formula": "Cs3ThU3Se8", "space_group": "R-3m", "property": "orbital make-up of the electronic states", "method": {"name": "r²SCAN+rVV10, with Löwdin's projections of the states", "program": "our DFT code", "known_error": "In our tests on 61 crystals, our DFT code and VASP agreed within 0.05 eV on a centre and 1 point on a share nine times in ten, but another choice of orbitals often changes a share by 10 to 60% of itself, and typically moves a centre by 0.1 eV, or by 0.3 for an early metal's d and 0.7 for a metal's p."}, "notes": ["Our DFT code projects the states on free atoms' orbitals, made orthogonal by Löwdin's method, and our own script averages over energy, so counts and shares are approximate.", "A shell's centre is the mean energy of the middle 80% of its filled states, over all its element's atoms, and its marks are the means around their 10% and 90% points. Its count includes its share of the bonds, so a formally empty shell has one too.", "Energies are from the Fermi level, and states are counted down to −12 eV, or −17 for Cs 5p, Th 6d, U 6d and Se 4p. A shell may have gaps between its marks, so its centre is a mean and needn't be a level. Weight in a distant band can pull a mark far out, and the centre too.", "In reality the 5f states of U are much changed by spin–orbit coupling and by correlation, which are left out, so their figures are only a rough guide.", "Densities of states are of both spins, and are converged to about 5%, except beside narrow peaks and in dips. Those at the Fermi level are averaged over about 0.1 eV, so beside a steep edge they take in its tail.", "The empty d shell of Cs isn't projected on, though those of Ca, Sr and Ba are. So the other atoms' figures take in part of that weight, and can read up to about a fifth higher than they would beside one of those three.", "The rest of the states lies in shells that aren't named, such as most elements' outer s, or in no orbital, as between the atoms. Most metals' empty p shells aren't projected on, so their neighbours' counts and shares take in part of that weight.", "The d shells of Th and U are wide enough to take in part of the neighbours' states, so their weight in the filled states and at the Fermi level can be too high.", "The f shell of Th is empty in the free atom, so its count is mixed in from other states, and its weight in the filled states and at the Fermi level depends much on the projection.", "These states are calculated without spin–orbit coupling, which would split Cs 5p, Se 4p, Th 5f and Th 6d.", "The remaining notes are on the crystal's structure and ground state.", "A partly filled 5f shell has several states in r²SCAN, and a calculation can end in one that is up to 0.1 eV per atom above the lowest, with another gap and another ranking of the magnetic orders.", "The ground state's moments on uranium are the spins alone, without the orbital moments that spin–orbit coupling brings. The real moments on uranium, and their order, may be quite different, or they may vanish.", "r²SCAN puts the filled 5f levels of uranium too high and the empty ones too low, which can close a gap.", "r²SCAN+rVV10 can give a metal moments that are too large, or that the real one lacks, and can choose the wrong order."], "caution": "The crystal's structure or ground state is in some doubt; see the notes after the results.", "values": {"filled_shells": {"Cs 5p": {"electrons_per_atom": 6.0, "centre_eV": -10.15, "lower_mark_eV": -10.5, "upper_mark_eV": -10.0}, "Th 6d": {"electrons_per_atom": 2.3, "centre_eV": null, "lower_mark_eV": null, "upper_mark_eV": -2.6}, "Th 5f": {"electrons_per_atom": 0.6, "centre_eV": -2.91, "lower_mark_eV": -3.9, "upper_mark_eV": -1.4}, "U 6d": {"electrons_per_atom": 2.0, "centre_eV": null, "lower_mark_eV": null, "upper_mark_eV": -2.6}, "U 5f": {"electrons_per_atom": 3.1, "centre_eV": -0.67, "lower_mark_eV": -2.5, "upper_mark_eV": -0.3}, "Se 4p": {"electrons_per_atom": 4.7, "centre_eV": -3.54, "lower_mark_eV": -4.6, "upper_mark_eV": -2.7}}, "states_at_the_fermi_level_per_eV_per_atom": 0.04, "mean_states_per_eV_per_atom_in_ranges_from_the_fermi_level": {"−1.5 to 0 eV": 0.4, "−0.3 to 0 eV": 0.28, "0 to 0.3 eV": 0.068, "0 to 1.5 eV": 0.91}, "shares_at_the_fermi_level_percent": {"U 5f": 72, "U 6d": 10, "Se 4p": 10, "Th 6d": 4, "Th 5f": 1, "the rest": 4}, "states_at_the_fermi_level_per_eV_per_atom_of_its_element": {"Th 6d": 0.023, "Th 5f": 0.005, "U 6d": 0.02, "U 5f": 0.15, "Se 4p": 0.007}}, "structure": {"cell": {"a": 8.581, "c": 25.374}, "sites": [["Cs", "9d", 0.5, 0, 0.5], ["Th", "3a", 0, 0, 0], ["U", "9e", 0.5, 0, 0], ["Se", "6c", 0, 0, 0.2703], ["Se", "18h", 0.168, 0.832, 0.6037]], "relaxed_in": "r²SCAN+rVV10", "starting_structure": "a calculated one from the Alexandria database"}, "ground_state": {"method": "r²SCAN+rVV10", "program": "our DFT code", "energy_above_hull_meV_per_atom": 16, "magnetic_order": "antiferromagnetic"}, "notes_on_the_results": {"notes": ["Part of Th 6d lies far down, among the s bands, which pull its lower mark down to −12.6 eV, and can pull its centre too, which comes out at −4.73 eV, so neither is given as a value.", "Part of U 6d lies far down, among the s bands, which pull its lower mark down to −13.5 eV, and can pull its centre too, which comes out at −4.86 eV, so neither is given as a value.", "Within 1.5 eV of the Fermi level the density of states, per eV and atom and averaged over about 0.1 eV, is highest (2.18) at the upper end of that range. Unaveraged, it is under 0.002, as in a gap or a very light band, from about −2.52 to −0.78 eV.", "The remaining notes are on the crystal's structure and ground state.", "In its magnetic order, a distortion shifts atoms by up to 0.01 Å, which is averaged out in the structure that is given.", "The ground state's bands, in r²SCAN+rVV10, touch or overlap only slightly, and that functional can close a real gap.", "Spin–orbit coupling takes the ground state's density of states at the Fermi level from 0.04 to 0.09 per eV per atom."]}, "run_times": {"this_property": ["Our DFT code, r²SCAN+rVV10 single point with density of states (30 atoms, 5×5×5 k-mesh, 9×9×9 k-mesh for the density of states, spin-polarised): 21 min on 16 vCPUs (Intel Xeon)."]}}